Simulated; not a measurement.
{"formula": "TiTa2Te4Se2", "space_group": "P3m1", "property": "altermagnetism and spin splitting", "method": {"name": "r²SCAN+rVV10", "program": "dft", "known_error": "Its classing of a given order agreed with a second analysis for all 137 antiferromagnets in our tests, so it is as sure as the calculated order and structure."}, "notes": ["The values leave out spin–orbit coupling.", "The remaining notes are on the crystal's structure and ground state.", "The magnetic orders were compared without spin–orbit coupling, which is strong on Ta, and can change which is lowest.", "r²SCAN+rVV10 can give a metal moments that are too large, or that the real one lacks, and can choose the wrong order."], "caution": "The crystal's structure or ground state is in some doubt; see the notes after the results.", "structure": {"cell": {"a": 3.621, "c": 21.06}, "sites": [["Ti", "1a", 0, 0, 0], ["Ta", "1a", 0, 0, 0.345], ["Ta", "1b", "1/3", "2/3", 0.683], ["Te", "1a", 0, 0, 0.5954], ["Te", "1a", 0, 0, 0.7703], ["Te", "1b", "1/3", "2/3", 0.2575], ["Te", "1b", "1/3", "2/3", 0.4325], ["Se", "1b", "1/3", "2/3", 0.0741], ["Se", "1b", "1/3", "2/3", 0.9252]], "relaxed_in": "r²SCAN+rVV10", "starting_structure": "a calculated one from the Alexandria database"}, "values": {"is_altermagnet": false, "largest_spin_moment_within_a_sphere_μB": 0.44}, "ground_state": {"method": "r²SCAN+rVV10", "program": "dft", "energy_above_hull_meV_per_atom": 103, "magnetic_order": "antiferromagnetic", "kind_of_order_is_decided_in_this_method": false}, "notes_on_the_results": {"notes": ["In the calculated order, spins are parallel out to 3.62 Å, and opposed in all of the Ta1–Ta1 pairs at 6.27 Å and in all of the Ta2–Ta2 pairs at 6.27 Å. An element's sites are numbered as they come in the structure. The real crystal's pattern can be another.", "It isn't an altermagnet, since a translation takes one spin's atoms to the other's, which makes the two spins' bands the same at every k-point. None of the orders that were searched is one.", "The remaining notes are on the crystal's structure and ground state.", "The magnetic order is undecided, since the lowest states are too close to rank with confidence."]}}